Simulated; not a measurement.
{"formula": "Tl2AgBiF6", "space_group": "C2/m", "property": "spin–orbit splittings at the band edges", "method": {"name": "r²SCAN with spin–orbit coupling", "program": "dft", "known_error": "In our tests on 11 semiconductors with no atom heavier than tellurium, r²SCAN's split-off energies were typically 5% under the measured ones (in Carrier and Wei, arXiv:cond-mat/0403409), while its gaps are usually too narrow, and its spin splittings have had only one test against measurement (Sakano et al., arXiv:1205.3005)."}, "notes": ["The bands, and so the gap, were made self-consistent with spin–orbit coupling, with no atom moved.", "The crystal has an inversion, which with time reversal keeps every level twofold, so no band's spins are split.", "Coordinates of k are in the reciprocal axes of the conventional cell.", "The remaining notes are on the crystal's structure and ground state.", "r²SCAN puts Cu's and Ag's filled d levels too high, so such a compound's gap is typically 1 to 2 eV too narrow, and can close.", "With spin–orbit coupling a gap in r²SCAN is usually too narrow, so it needn't be nearer the real one than the gap without."], "structure": {"cell": {"a": 11.284, "b": 6.268, "c": 6.726, "beta": 127.49}, "sites": [["Tl", "4i", 0.2593, 0, 0.7423], ["Ag", "2a", 0, 0, 0], ["Bi", "2d", 0, 0.5, 0.5], ["F", "4i", 0.2575, 0, 0.1596], ["F", "8j", 0.0618, 0.2498, 0.3331]], "relaxed_in": "r²SCAN", "starting_structure": "a calculated one from the Alexandria database"}, "values": {"r²SCAN_gap_without_the_coupling_eV": 2.58, "r²SCAN_gap_with_the_coupling_eV": 2.36, "valence_top_at": "zone-boundary point k = (1, 0, 0)", "conduction_bottom_at": "near k = (0.09, 0.71, −0.07)", "valence_spin_splitting_meV": 0, "valence_spin_splitting_coefficient_α_eV_Å": 0, "conduction_spin_splitting_meV": 0, "conduction_spin_splitting_coefficient_α_eV_Å": 0}, "ground_state": {"method": "r²SCAN", "program": "dft", "energy_above_hull_meV_per_atom": 61, "magnetic_order": "none"}, "notes_on_the_results": {"notes": ["Without the coupling, neither edge is a threefold level that lies clear of the other bands, so no split-off energy is given."]}, "run_times": {"this_property": ["r²SCAN+SOC single point with band energies (10 atoms, 48 k-points, with a search for the band edges over many further k-points): 5 s on 16 vCPUs (AMD EPYC)."]}}